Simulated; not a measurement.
{"material": "amorphous Ta₄₄Hf₃₂Y₂₄ oxide", "nominal_atomic_percent": {"Hf": 10.32, "O": 67.74, "Ta": 14.19, "Y": 7.74}, "how_its_cells_were_made": "The learned potential PET-MAD-S 1.6 cooled 6 melts of about 100 atoms (starting temperature 4300 to 4500 K) at 95 to 99 K/ps, with its pressure corrected to DFT's, to 45% of their starting temperature, and then to 300 K in a few ps. VASP, in r²SCAN+rVV10 without spin, then relaxed each glass's atoms and volume at 0 K. Springs kept the hot anions from pairing. So fast a quench leaves more disorder than a real glass has, and the composition may really crystallise or unmix.", "cell": "Number 4 of 6. One cell's values scatter about the glass's.", "atoms_in_the_cell": {"Hf": 10, "O": 67, "Ta": 14, "Y": 8}, "structure": {"method": "A learned potential's quench, last relaxed in r²SCAN+rVV10 by our DFT code.", "cubic_cell_side_angstrom": 10.938, "positions_angstrom": {"Hf": [[0.03, 8.54, 9.36], [0.18, 1.51, 1.57], [7.17, 4.16, 8.83], [2.25, 0.4, 9.61], [2.28, 3.6, 4.22], [3.53, 3.7, 10.33], [4.57, 6.57, 8.81], [9.03, 0.89, 9.59], [8.11, 7.08, 10.28], [6.35, 2.16, 0.4]], "O": [[0.15, 4.05, 4.43], [1.76, 4.52, 10.83], [4.36, 1.83, 10.94], [1.7, 2.33, 2.74], [4.51, 7.16, 6.88], [4.91, 8.08, 10.05], [0.44, 10.48, 2.31], [9.86, 1.66, 3.29], [9.17, 7.37, 8.41], [8.07, 0.83, 7.71], [6.29, 5.25, 4.42], [8.19, 3.59, 4.9], [7.09, 6.58, 1.01], [6.89, 0.4, 10.47], [5.26, 10.62, 4.43], [4.17, 5.72, 10.87], [10.51, 1.78, 6.24], [1.96, 1.36, 0.49], [0.23, 4.07, 8.32], [3.79, 1.96, 4.01], [3.83, 4.7, 8.6], [5.82, 2.47, 8.42], [6.35, 1.8, 5.66], [4.63, 6.11, 2.41], [1.48, 0.47, 7.65], [0.34, 6.42, 9.52], [3.25, 10.77, 2.41], [2.01, 3.08, 6.21], [1.62, 8.0, 1.97], [9.59, 0.51, 0.56], [1.83, 0.19, 4.71], [3.73, 3.67, 1.62], [3.77, 8.54, 3.5], [5.52, 1.51, 2.18], [8.86, 6.25, 4.5], [1.22, 9.8, 10.23], [4.09, 4.24, 4.95], [10.39, 3.19, 0.76], [7.34, 8.84, 9.75], [6.2, 7.86, 3.97], [0.04, 5.82, 1.53], [8.65, 4.7, 7.39], [0.82, 8.65, 7.41], [6.2, 4.59, 7.0], [8.98, 9.39, 5.6], [7.56, 9.56, 3.0], [5.98, 10.12, 7.89], [7.4, 7.3, 6.18], [4.01, 10.57, 9.55], [2.71, 7.4, 8.71], [9.04, 5.19, 10.01], [5.78, 3.95, 10.49], [0.98, 8.73, 4.59], [10.79, 1.67, 9.2], [9.68, 8.18, 0.05], [3.33, 9.57, 6.21], [5.48, 9.63, 1.15], [8.0, 2.65, 9.98], [2.29, 6.67, 5.63], [9.71, 10.01, 8.68], [10.79, 6.22, 6.36], [2.15, 5.43, 3.44], [4.12, 1.16, 6.81], [2.53, 2.47, 8.88], [6.63, 6.09, 9.18], [6.66, 3.81, 1.89], [9.72, 8.1, 3.24]], "Ta": [[5.62, 9.76, 10.14], [2.61, 7.95, 6.91], [6.25, 1.01, 7.33], [8.2, 8.15, 4.37], [7.53, 5.41, 5.76], [5.73, 5.32, 1.16], [10.23, 5.73, 7.98], [9.84, 2.75, 4.74], [3.51, 1.68, 1.88], [3.63, 0.28, 5.25], [0.93, 2.38, 7.71], [5.49, 9.37, 3.03], [10.81, 4.85, 0.03], [1.88, 9.44, 3.06]], "Y": [[4.18, 3.42, 6.97], [5.89, 3.05, 3.91], [0.26, 6.54, 4.15], [0.21, 10.29, 6.1], [2.52, 6.07, 1.43], [7.96, 9.09, 7.6], [4.34, 6.47, 4.59], [9.41, 9.56, 1.68]]}}, "density": {"method": "The volume that VASP's r²SCAN+rVV10 gave after the learned potential's quench.", "known_error": "It was 4% from the measured density (root mean square) in 45 oxide glasses and dense films.", "g_per_cm3": 7.74}, "thermal_conductivity": {"method": "Calculated by the harmonic theory of Allen and Feldman, in r²SCAN+rVV10 without spin, by our plane-wave PAW DFT code. That relaxed the cell's atoms again at its volume, to 0.003 eV/Å, and found its force constants by perturbation theory, at 500 eV and Γ. They were interpolated to 4×4×4 wavevectors, with the long-ranged forces of the Born charges. A mode's diffusivity sums its couplings to the others by the heat flux, and we gave that sum's delta function a Gaussian's standard deviation of 1.1 meV, which is four spacings of the lower half of the modes. The modes have Bose–Einstein statistics, and the structure is frozen at every temperature. Anharmonicity, the long free paths of sound waves, any electrons' heat and a film's interfaces are left out.", "known_error": "It usually reads low, and it failed its check on films. For about 55 bulk oxide glasses at room temperature, it gave a median 0.8 of the measured value, and 0.65 to 1.1 for eight in ten. About a quarter of those were measured as diffusivities, which we multiplied by our own heat capacities. For 19 oxide and nitride films the median was 0.8 too, but that range was 0.5 to 1.6, and it predicted the changes between one laboratory's films no better than assuming none. In–Zn and In–Ga–Zn oxides read 0.45 to 0.75, and no oxide of Hf or Zr could be checked. Other temperatures are nearly unchecked, and the cold values can be much lower still, as Si₃N₄'s was at 100 K.", "at_300_k_w_per_m_k": 0.761, "along_x_y_and_z_at_300_k_w_per_m_k": [0.758, 0.785, 0.739], "by_temperature_w_per_m_k": {"100 K": 0.392, "150 K": 0.53, "200 K": 0.631, "250 K": 0.706, "300 K": 0.761, "400 K": 0.83, "500 K": 0.87, "600 K": 0.894}}, "dielectric_response": {"method": "Perturbation theory in r²SCAN+rVV10 by our DFT code, on a shifted 2×2×2 mesh, with the ions' part from the harmonic modes at Γ. One soft mode can dominate that part in a cell.", "known_error": "These weren't themselves checked against measurements. In 356 oxide cells both constants were a median 2% above those of a method in VASP, whose static constant erred by about 25% against measured oxides. That one was 1.6 to 1.8 times too high for five of nine films with much La or Zr, and only 0.4 to 0.6 of the four highest measured constants, those of Nb₂O₅, SrTa₂O₆, LaLuO₃ and a bismuth borate.", "electronic_dielectric_constant": 4.2, "static_dielectric_constant": 19.0, "mean_born_charges_e": {"Hf": 5.18, "O": -2.43, "Ta": 5.6, "Y": 4.05}}, "run_times": ["r²SCAN+rVV10 relaxation, perturbation theory with a field and Allen–Feldman sums in our DFT code (99 atoms): 646 s on 16 vCPUs (AMD EPYC)."]}